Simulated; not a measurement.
{"material": "amorphous Hf₅₂Si₄₈ oxide", "family": "amorphous high-κ oxides", "design": {"base": "Hf", "second": "Si", "second_percent": 48, "third": null, "third_percent": 0, "fourth": null, "fourth_percent": 0, "nitrogen": 0}, "nominal_atomic_percent": {"Hf": 17.33, "O": 66.67, "Si": 16.0}, "method": "One cell of this glass, which learned potentials quenched from the melt and DFT then relaxed. One cell's values scatter about the glass's. Springs kept the hot anions from pairing. So fast a quench leaves more disorder than a real glass has, and the composition may really crystallise or unmix. VASP then calculated the cells in r²SCAN+rVV10 at one k-point, without spin. A cell counts as relaxed if no force is over 0.15 eV/Å. A learned potential proposes how the ions follow a strain or a field, and directions in which it slides are pinned. That can leave one cell's modulus a fifth too high. The moduli are Voigt's averages, an upper bound. Neighbours are counted within 1.32 times the cation's usual distance to its three nearest anions, and their means are over the cations. The mean bond length averages each kind of bond's median. The formation energy is from the elements' crystals and molecules, whose runs had their own cutoff and k-meshes, with no correction. The electrons' responses are plain r²SCAN's. The spectrum is of independent electrons on a finer mesh, with the empty bands raised by HSE06's shift. Tauc's line is fitted where α is 30,000 to 200,000 per cm, and no gap is given where it ends well below the cells' lowest transitions. The index is at 633 nm, from ε∞ in a finite field, with that spectrum's dispersion.", "check_against_measurements": {"summary": "Against measurements on dense films and bulk glasses of oxides and oxynitrides, this method's mean error, and its root-mean-square error in a change, were: density 1% low and 5% (45 cases); Young's modulus 18% low and 21% (29 cases); index 1% high and 3% (34 cases); dielectric constant κ 3% low and 37% (76 cases); Tauc gap 13% low and 23% (31 cases, and 1 with no value). Over amorphous materials of all sorts, they were 1% high and 2% for 50 bond lengths, and 1% high and 13% for 53 coordination numbers. No formation energy or thermal conductivity was compared.", "properties": {"density": {"bar": "met", "least_change_taken_as_resolved": "12%"}, "Young's modulus": {"bar": "missed, with an error in a change of 21% (23% among films), against a bar of 11% and 64% for predicting no change", "least_change_taken_as_resolved": "26%"}, "refractive index": {"bar": "missed, with an error in a change of 4.1% among films, against a bar of 3.5% and 19% for predicting no change", "least_change_taken_as_resolved": "7%"}, "dielectric constant κ": {"bar": "missed, with an error in a change of 37% (45% among films), against a bar of 15% and 90% for predicting no change", "least_change_taken_as_resolved": "57%"}, "Tauc gap": {"bar": "missed, with an error in a change of 23%, against a bar of 9% and 39% for predicting no change", "least_change_taken_as_resolved": "26%"}, "mean bond length": {"bar": "missed, with an error in a change of 2.7% among films, against a bar of 2% and 22% for predicting no change", "least_change_taken_as_resolved": "4%"}, "mean coordination number": {"bar": "missed, with an error in a change of 13% (15% among films), against a bar of 10% and 69% for predicting no change", "least_change_taken_as_resolved": "17%"}}}, "atoms_in_the_cell": {"Hf": 17, "O": 66, "Si": 16}, "density_g_per_cm3": 5.893, "youngs_modulus_gpa": 92.534, "mean_coordination": 5.0, "mean_bond_length_angstrom": 1.906, "formation_energy_ev_per_atom": -3.297, "static_dielectric_constant": 9.675, "refractive_index": 1.803, "tauc_gap_ev": 5.96, "bulk_modulus_gpa": 64.991, "shear_modulus_gpa": 36.641, "electronic_dielectric_constant": 3.182, "hse06_gap_between_levels_at_gamma_ev": 5.982, "failures": [], "structure_from_the_learned_potential": {"cubic_cell_side_angstrom": 10.913, "positions_angstrom": {"Hf": [[9.119, 4.846, 7.403], [1.032, 6.382, 5.034], [3.961, 1.65, 2.965], [7.706, 4.234, 4.009], [0.125, 3.582, 0.927], [6.425, 6.745, 7.875], [4.699, 9.911, 0.044], [1.529, 4.997, 7.846], [7.631, 8.995, 0.681], [9.022, 8.541, 6.804], [4.062, 10.35, 5.366], [7.356, 1.123, 5.158], [4.408, 5.957, 5.036], [9.728, 10.487, 9.683], [6.22, 6.457, 2.06], [7.566, 1.149, 1.723], [3.026, 6.939, 2.275]], "O": [[6.719, 4.706, 7.443], [2.732, 5.89, 3.918], [4.642, 3.904, 10.472], [2.537, 8.939, 5.296], [0.647, 2.617, 10.152], [2.81, 0.008, 3.546], [9.821, 7.94, 1.678], [1.083, 7.517, 3.088], [8.21, 8.808, 5.07], [4.995, 2.465, 7.738], [5.223, 1.057, 4.309], [1.734, 4.946, 0.917], [2.84, 5.834, 9.684], [0.928, 9.818, 1.819], [6.918, 2.388, 10.627], [3.356, 8.907, 1.777], [0.439, 2.606, 2.557], [2.941, 0.882, 8.785], [6.718, 2.964, 5.624], [6.568, 4.59, 1.243], [2.493, 3.278, 7.779], [10.906, 5.69, 6.679], [5.997, 5.224, 3.853], [2.484, 6.057, 6.406], [10.123, 5.364, 0.999], [0.468, 10.658, 5.49], [8.507, 6.734, 7.598], [9.295, 1.721, 9.269], [7.223, 8.299, 2.662], [0.53, 4.679, 4.144], [2.733, 3.032, 3.604], [5.433, 2.306, 1.69], [5.682, 9.428, 4.576], [7.817, 6.853, 0.659], [0.334, 1.238, 7.613], [3.337, 0.444, 1.204], [8.37, 5.843, 2.892], [0.716, 2.333, 5.225], [0.088, 8.168, 5.976], [5.766, 8.281, 0.39], [4.329, 6.076, 0.951], [8.821, 8.811, 10.031], [9.249, 1.32, 5.733], [4.521, 4.255, 5.965], [9.112, 2.761, 0.746], [8.524, 4.184, 9.316], [7.028, 8.738, 7.734], [6.809, 0.269, 6.848], [8.78, 10.874, 0.666], [5.302, 7.034, 6.377], [8.813, 4.53, 5.525], [7.856, 2.381, 3.333], [0.75, 10.539, 9.876], [10.715, 3.659, 7.911], [4.633, 9.803, 7.184], [9.531, 10.101, 7.764], [1.658, 9.613, 7.653], [3.269, 1.106, 6.218], [5.374, 6.265, 9.434], [6.268, 10.657, 1.22], [5.917, 10.422, 9.411], [7.692, 10.774, 3.473], [3.136, 9.437, 9.853], [1.355, 7.465, 0.558], [4.724, 7.208, 3.239], [0.445, 5.773, 9.449]], "Si": [[9.091, 6.416, 1.549], [4.322, 5.502, 10.328], [10.842, 2.301, 8.75], [6.073, 10.096, 7.823], [1.219, 9.373, 6.125], [2.138, 10.372, 9.007], [1.451, 6.026, 10.651], [1.13, 3.19, 3.924], [5.828, 3.374, 0.533], [2.502, 10.245, 2.094], [8.438, 2.875, 10.178], [10.83, 1.172, 6.001], [7.133, 9.272, 3.952], [0.492, 8.25, 1.775], [3.405, 1.929, 7.597], [5.714, 3.572, 6.774]]}}, "structure_relaxed_by_dft": {"cubic_cell_side_angstrom": 10.855, "positions_angstrom": {"Hf": [[9.07, 4.82, 7.372], [0.988, 6.335, 4.973], [3.962, 1.656, 2.978], [7.63, 4.236, 3.968], [0.132, 3.562, 0.958], [6.397, 6.702, 7.839], [4.627, 9.824, 0.131], [1.526, 4.986, 7.794], [7.555, 8.952, 0.587], [9.003, 8.463, 6.785], [4.093, 10.294, 5.37], [7.335, 1.115, 5.153], [4.355, 5.951, 4.995], [9.698, 10.426, 9.61], [6.14, 6.455, 1.995], [7.521, 1.123, 1.744], [2.948, 6.877, 2.238]], "O": [[6.708, 4.671, 7.446], [2.676, 5.826, 3.867], [4.574, 3.841, 10.391], [2.574, 8.877, 5.262], [0.668, 2.643, 10.121], [2.814, 0.026, 3.561], [9.715, 7.927, 1.637], [1.018, 7.487, 3.071], [8.228, 8.682, 5.02], [4.996, 2.447, 7.724], [5.235, 1.047, 4.311], [1.702, 4.981, 0.934], [2.763, 5.778, 9.623], [0.872, 9.818, 1.849], [6.882, 2.35, 10.55], [3.28, 8.877, 1.762], [0.486, 2.509, 2.537], [2.958, 0.87, 8.768], [6.705, 2.957, 5.602], [6.518, 4.581, 1.176], [2.504, 3.274, 7.77], [10.842, 5.651, 6.616], [5.915, 5.206, 3.792], [2.467, 6.028, 6.339], [10.072, 5.361, 0.926], [0.505, 10.607, 5.442], [8.484, 6.693, 7.625], [9.273, 1.707, 9.229], [7.192, 8.263, 2.605], [0.469, 4.638, 4.039], [2.747, 3.055, 3.6], [5.417, 2.296, 1.688], [5.715, 9.378, 4.586], [7.74, 6.827, 0.581], [0.385, 1.221, 7.595], [3.3, 0.465, 1.207], [8.305, 5.807, 2.818], [0.752, 2.346, 5.229], [0.11, 8.115, 5.936], [5.656, 8.174, 0.483], [4.257, 6.006, 0.937], [8.82, 8.73, 9.931], [9.227, 1.339, 5.734], [4.51, 4.253, 5.948], [9.072, 2.743, 0.772], [8.509, 4.17, 9.297], [7.024, 8.68, 7.675], [6.799, 0.287, 6.874], [8.698, 10.798, 0.62], [5.311, 7.004, 6.318], [8.711, 4.628, 5.478], [7.816, 2.368, 3.328], [0.776, 10.489, 9.844], [10.676, 3.632, 7.857], [4.623, 9.766, 7.21], [9.517, 10.061, 7.688], [1.664, 9.545, 7.611], [3.266, 1.1, 6.196], [5.296, 6.227, 9.367], [6.195, 10.594, 1.267], [5.986, 10.254, 9.463], [7.714, 10.707, 3.47], [3.141, 9.342, 9.793], [1.298, 7.476, 0.537], [4.643, 7.196, 3.198], [0.379, 5.81, 9.346]], "Si": [[9.012, 6.39, 1.478], [4.252, 5.442, 10.257], [10.819, 2.292, 8.717], [6.079, 10.032, 7.837], [1.242, 9.313, 6.076], [2.154, 10.302, 8.96], [1.357, 6.03, 10.578], [1.134, 3.163, 3.898], [5.787, 3.341, 0.499], [2.451, 10.228, 2.112], [8.403, 2.853, 10.141], [10.808, 1.167, 5.985], [7.153, 9.198, 3.922], [0.437, 8.249, 1.768], [3.408, 1.924, 7.579], [5.7, 3.558, 6.753]]}}, "run_times": ["melt and quench on the learned potential PET-MAD-S 1.6 (with VASP's single points, to correct its pressure), 4 runs (99 atoms): 6,140 to 6,801 s each on 4 vCPUs (AMD EPYC, Intel Xeon).", "r²SCAN+rVV10 relaxation in VASP, 6 runs (99 to 102 atoms): 337 to 802 s each on 16 vCPUs (AMD EPYC, Intel Xeon).", "r²SCAN response to a field in VASP, 4 runs (99 to 102 atoms): 1,371 to 2,263 s each on 16 vCPUs (AMD EPYC, Intel Xeon).", "r²SCAN+rVV10 force constants in VASP, 4 runs (99 to 102 atoms): 506 to 2,934 s each on 16 vCPUs (AMD EPYC, Intel Xeon).", "r²SCAN+rVV10 elastic constants in VASP, 6 runs (99 to 102 atoms): 778 to 1,465 s each on 16 vCPUs (AMD EPYC, Intel Xeon).", "HSE06 levels in VASP, 4 runs (99 to 102 atoms): 121 to 288 s each on 16 vCPUs (AMD EPYC, Intel Xeon).", "r²SCAN optical spectrum in VASP, 4 runs (99 to 102 atoms): 533 to 899 s each on 16 vCPUs (AMD EPYC, Intel Xeon).", "r²SCAN response to a field in VASP (again, by damped steps, as the Born charges had missed their sum rule) (99 atoms): 1,471 s on 16 vCPUs (Intel Xeon).", "melt and quench on the learned potential PET-MAD-S 1.6, 2 runs (102 atoms): 4,410 to 4,995 s each on 4 vCPUs (AMD EPYC, Intel Xeon)."]}